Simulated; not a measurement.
{"formula": "Sc4SeS3", "space_group": "P6_3/mmc", "property": "electric field gradients and quadrupole couplings", "method": {"name": "r²SCAN", "program": "dft", "known_error": "In our tests on 74 crystals, 83 quadrupole couplings of various elements lay typically 10% from the measured ones, and within 25% four times in five, though small ones can be far off."}, "notes": ["The gradients are for atoms at rest. Vzz is the tensor's principal value of largest size. A coupling is the size of eQVzz/h, for the isotope's tabulated quadrupole moment Q (Stone, IAEA, INDC(NDS)-0833, 2021). A site's number counts its element's sites in the structure's order."], "caution": "Some of these results are doubtful; see the notes after them.", "structure": {"cell": {"a": 3.701, "c": 24.694}, "sites": [["Sc", "4e", 0, 0, 0.1785], ["Sc", "4f", "1/3", "2/3", 0.0642], ["Se", "2c", "1/3", "2/3", 0.25], ["S", "2a", 0, 0, 0], ["S", "4f", "1/3", "2/3", 0.6216]], "relaxed_in": "r²SCAN", "starting_structure": "a guess, made by putting other elements into another crystal's structure, and relaxing or resizing it with learned potentials"}, "values": {"sites": {"Sc1": {"Vzz_1e21_V_per_m2": -0.68, "asymmetry": 0.0, "Vzz_axis": "along c", "isotope": "45Sc", "quadrupole_coupling_size_MHz": 3.61, "highest_NQR_line_MHz": 0.774}, "Sc2": {"Vzz_1e21_V_per_m2": 0.05, "asymmetry": 0.0, "Vzz_axis": "along c", "isotope": "45Sc", "quadrupole_coupling_size_MHz": 0.267, "highest_NQR_line_MHz": 0.057}, "Se": {"Vzz_1e21_V_per_m2": 4.33, "asymmetry": 0.0}, "S1": {"Vzz_1e21_V_per_m2": 0.06, "asymmetry": 0.0, "isotope": "33S", "quadrupole_coupling_size_MHz": 0.107, "highest_NQR_line_MHz": 0.054}, "S2": {"Vzz_1e21_V_per_m2": -0.14, "asymmetry": 0.0, "isotope": "33S", "quadrupole_coupling_size_MHz": 0.239, "highest_NQR_line_MHz": 0.12}}}, "ground_state": {"method": "r²SCAN", "program": "dft", "energy_above_hull_meV_per_atom": 12, "magnetic_order": "none"}, "notes_on_the_results": {"notes": ["At Se, S1 and S2, a coarser mesh of k-points may change the gradient by up to a quarter, or by 0.04 × 10²¹ V/m² where it is small.", "The remaining notes are on the crystal's structure and ground state.", "Learned potentials relaxed some other structures of this formula and put them higher, and DFT didn't calculate them, so one may still be lower."]}, "run_times": {"this_property": ["r²SCAN single point with electric field gradients (16 atoms, 867 k-points): 19 s on 16 vCPUs (Intel Xeon).", "r²SCAN single point with electric field gradients (16 atoms, 338 k-points): 21 s on 4 vCPUs (AMD EPYC).", "Together these used 6.5 vCPU-minutes."]}}